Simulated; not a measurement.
{"formula": "Ag4HgGe2S7", "space_group": "Cc", "property": "surface energy and band edges", "of": {"face": "(0 0 1)", "terminations": ["half a plane of Ag, with Ag at 0.47 Å and S at 0.62 Å beneath it as cut", "half a plane of Ag, with S at 0.43 Å and Ag at 0.76 Å beneath it as cut"]}, "method": {"name": "r²SCAN on a slab", "program": "dft"}, "notes": ["The cut leaves half of one plane on each side, and a face that ends in a whole plane can have very different values.", "The cut breaks 10.0 Ag–S (2.51 to 2.72 Å), 1.7 Hg–S (2.72 Å) and 0.8 Ag–Ag (3.24 Å) bonds per nm², for the two new faces together.", "The Ag–Ag pairs were taken for bonds by their distances alone. Here those atoms are at most weakly bonded to each other, so those pairs are better read as contacts.", "The slab's two sides differ, so its energy and stress are their means, and any pair of numbers is in the order of the terminations.", "The slab is bare and stoichiometric. A learned potential (PET-OMat) chose its cut.", "The values leave out spin–orbit coupling.", "The remaining notes are on the crystal's structure and ground state.", "r²SCAN puts Cu's and Ag's filled d levels too high, so such a compound's gap is typically 0.6 to 1.1 eV too narrow, and can close."], "caution": "Some of these results are doubtful; see the notes after them.", "structure": {"cell": {"a": 17.621, "b": 6.818, "c": 10.585, "beta": 92.79}, "sites": [["Ag", "4a", 0, 0.1067, 0], ["Ag", "4a", 0.0644, 0.2815, 0.3645], ["Ag", "4a", 0.2144, 0.3136, 0.0716], ["Ag", "4a", 0.2775, 0.1711, 0.4555], ["Hg", "4a", 0.4293, 0.1648, 0.186], ["Ge", "4a", 0.1385, 0.179, 0.7119], ["Ge", "4a", 0.3487, 0.3291, 0.7844], ["S", "4a", 0.0495, 0.3299, 0.8215], ["S", "4a", 0.1074, 0.1254, 0.1683], ["S", "4a", 0.1638, 0.3384, 0.5404], ["S", "4a", 0.2439, 0.1703, 0.8556], ["S", "4a", 0.3147, 0.3594, 0.2522], ["S", "4a", 0.3902, 0.1855, 0.6122], ["S", "4a", 0.4342, 0.2882, 0.9418]], "relaxed_in": "r²SCAN", "starting_structure": "a calculated one from the Materials Project", "slab": {"atoms": 112, "thickness_A": 21.1, "surface_cell": {"a": 9.45, "b": 13.5, "gamma": 109.6}}}, "values": {"mean_surface_energy_J_per_m2": null, "ionisation_energy_eV": null, "electron_affinity_eV": null}, "ground_state": {"method": "r²SCAN", "program": "dft", "energy_above_hull_meV_per_atom": 3, "magnetic_order": "none"}, "notes_on_the_results": {"notes": ["As cut, the slab has an electric field inside, from a polar cut or from charge that passes between its sides, and it wasn't relaxed. Another termination of this face needn't have one. Such a field tilts a slab's levels, and makes its energy depend on its thickness. So its figures are unreliable, and none is given as a value."], "on_the_method": {"known_error": "None applies, since it gives no value."}}, "run_times": {"this_property": ["The learned potential PET-OMat, first guess at the structure, which DFT may not use (28 atoms): 10 s on 4 vCPUs (AMD EPYC).", "The learned potential PET-OMat, screening and relaxations of candidate slabs, 7 runs: from 80 s (at most 128 atoms, 1 face) to 13 min (at most 128 atoms, 16 faces) on 16 vCPUs, summing to 32 min.", "r²SCAN single point, 45 runs: from 29 s (28 atoms, 54 k-points) to 16 min (168 atoms, 24 k-points, cell with vacuum) on 16 vCPUs (AMD EPYC), summing to 3.3 h.", "r²SCAN relaxation in a fixed cell, 4 runs (cell with vacuum): from 2.7 min (84 atoms, 4 k-points, 8 steps) to 13 min (140 atoms, 9 k-points, 11 steps) on 16 vCPUs (AMD EPYC), summing to 24 min.", "r²SCAN single point with band energies, 2 runs: 19 s (28 atoms, 30 k-points, bands at 1 k-point) and 15 min (140 atoms, 20 k-points, bands at 14 k-points, cell with vacuum) on 16 vCPUs (AMD EPYC).", "HSE06 single point with band energies (28 atoms, 30 k-points, bands at 3 k-points): 1.7 min on 32 vCPUs (AMD EPYC).", "HSE06 single point (84 atoms, 4 k-points, cell with vacuum): 3.6 h on 32 vCPUs (Intel Xeon).", "Together these used 186 vCPU-hours.", "These runs were for 12 cuts of its faces together."]}}